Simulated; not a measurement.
{"formula": "La2Zn2Si3", "space_group": "Cmcm", "property": "optical response and colour of a metal", "method": {"name": "r²SCAN", "program": "dft", "known_error": "In our tests on 21 metals, its reflectance near 633 nm missed the measured one by 4 percentage points in the median, but by 19 to 28 in copper, TiN and AuAl₂, and in an earlier test by 38 in VN."}, "notes": ["The spectrum is that of independent particles, without local fields or spin–orbit coupling. The free electrons' damping isn't calculated, but taken as 0.1 eV. The transitions between bands are smeared by 0.1 eV, and their lifetimes, which would smooth peaks and dips, are left out.", "A reflectance is a flat surface's at normal incidence, and the colour is that of its mirror reflection in daylight. They and ε are means over polarisations. The film is free-standing and has that mean ε, and the sunlight is AM1.5G. The sphere is far smaller than the wavelength, and a value for a range is a mean over photon energy. The dip is the lowest clear local minimum from 390 to 750 nm, and its place is only rough.", "r²SCAN misplaces the f levels of La, so the transitions from or to them are unreliable.", "The lowest plasmon is taken as the first energy at which ε₁ rises through zero with an ε₂ under 2, or under 5 if that zero is sharp. The strongest peak of energy loss can lie far higher. Over 8 eV ε₁ often grazes zero, so the plasmon can be many eV wide, and another zero could have counted. Its energy hasn't been tested against measurement."], "values": {"unscreened_plasma_energy_of_free_electrons_eV": 2.55, "least_unscreened_plasma_energy_over_polarisations_eV": 2.36, "polarisation_of_plasmon_and_onset": "along c", "lowest_plasmon_eV": 13.91, "interband_onset_eV": null, "reflectance_percent": {"450 nm": 48, "550 nm": 52, "633 nm": 55, "650 nm": 56}, "permittivity_at_633_nm": {"ε1": -2.0, "ε2": 19}, "dip_in_reflectance": {"wavelength_nm": 440, "reflectance_percent": 48}, "interband_ε2": {"0.5 eV": 80, "0.75 eV": 66, "1 eV": 47, "1.25 eV": 33, "1.5 eV": 24, "2 eV": 18, "3 eV": 16, "5 eV": 7.4}, "plasmonic_quality_−ε1/ε2_at_633_nm": 0.1, "colour_CIELAB": {"L*": 78, "a*": 0, "b*": 3, "C*": 3}, "sunlight_absorbed_by_an_opaque_piece_percent": 41, "daylight_through_a_10_nm_film_percent": 24, "width_of_hyperbolic_range_eV": 0.0, "absorption_of_a_small_sphere_in_water_um2_per_um3": {"400 to 700 nm": 15, "700 to 1350 nm": 5.0}, "mean_interband_ε2_from_800_to_2500_nm": 48}, "structure": {"cell": {"a": 4.383, "b": 18.91, "c": 6.95}, "sites": [["La", "4c", 0, 0.0486, 0.25], ["La", "4c", 0, 0.8373, 0.25], ["Zn", "8f", 0, 0.3251, 0.5694], ["Si", "4c", 0, 0.2146, 0.25], ["Si", "8f", 0, 0.4428, 0.0792]], "relaxed_in": "r²SCAN", "starting_structure": "a calculated one from the Alexandria database"}, "ground_state": {"method": "r²SCAN", "program": "dft", "energy_above_hull_meV_per_atom": 104, "magnetic_order": "none"}, "notes_on_the_results": {"notes": ["The free electrons' plasma energy is 2.55 eV (2.6 along a, 2.4 along b and 2.6 along c). The plasmon is given for light polarised along c, where the crystal conducts best. That polarisation's ε₁ first rises through zero at 0.37 eV, but with an ε₂ of 107 that is too damped to count as a plasmon. The lowest zero that is sharp, or has little loss, is the plasmon at 13.91 eV.", "For light polarised along c, the ε₂ of the transitions between bands is already over 1 at 0.3 eV, the lowest energy that is looked at, so no onset is given. A clear window, in which it stays under 1 just above the plasmon, is looked for only where the plasmon lies under 5 eV.", "At 633 nm, by axis, ε is 0.74 + 16i along a, −6.5 + 21i along b and −0.22 + 21i along c. Depending on the polarisation, it reflects 49% along a, 61% along b and 55% along c, a contrast of 12 points.", "The absorption of a small sphere of it in water has no strong, clear peak between 0.5 and 5 eV, but rises to 72 μm² per μm³ by 5 eV. The sphere's plasmon needs ε₁ near −3.5 and a small ε₂.", "From 1.71 eV to 2.98 eV, ε₁ is negative for one polarisation and positive for another, and that is the widest of several such stretches. But to count as hyperbolic it has to be larger in size than ε₂ in both, and no such range is 0.05 eV wide. Within that stretch it comes nearest at 2.12 eV, where ε is 3.9 + 16i along a, −4.4 + 18i along b and 0.93 + 20i along c."]}, "run_times": {"this_property": ["r²SCAN single point with independent-particle optics (14 atoms, 240 k-points, 120-point k-mesh for the optics, 191 bands, k·p interpolation between the k-points): 2.4 min on 4 vCPUs (Intel Xeon)."]}}